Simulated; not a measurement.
{"film": "amorphous In–Ga oxide (In:Ga = 3:1)", "defect": "one H in an oxygen vacancy", "method": "Plane-wave PAW DFT in VASP 6.6.1, with the potentials In_d, Ga_d_GW, Zn, O and H, at 450 eV, in a periodic amorphous cell of about 72 metal atoms, made self-consistent at the one k-point (¼, ¼, ¼). Each run begins with a rough one in PBEsol, which in a charged cell gives a BRMIX warning, as it starts from neutral atoms. Every run is a single point at a structure that r²SCAN relaxed in our DFT code, in a cell that a learned potential had quenched. A defect's structure is a minimum from a search about one site. It needn't be the lowest there, nor its charge the stable one. The cell has one defect for about 100 O, and a uniform background cancels any charge. Its O are matched to the perfect film's by the least movement, which also names any vacant site, and a distance from the defect is from the nearest of that site and its H. r²SCAN and LAK are meta-GGAs, and HSE06 is a screened hybrid. A shift is a core electron's binding energy, as XPS sees it, less its element's mean in the perfect cell. An initial-state shift has no hole, and is that of the depth of r²SCAN's 1s level, for the metals too. A shift with the hole comes from the cost in total energy of taking an electron from one atom's O 1s, In 3d, Ga 2p or Zn 2p shell and out of the cell, while the valence electrons relax, without spin, and the atoms and the other core electrons are held. That cost less the 1s level's depth is set against its mean over eight O, or two atoms of that metal, drawn at random from the perfect cell, and the difference is added to the initial-state shift. A defect's cell is aligned with the perfect one on the levels of the half of the atoms that lie furthest from the defect. The atoms described are any hydroxyl's O, the nearest metal to any H on metal and, where electrons are trapped, the nearby metal or pair of metals whose spheres gain most s electrons in r²SCAN. Beside an H, those must also match the metals that hold the electrons in our DFT code. If that leaves no O or no metal, the most changed one is added, which is that within 4 Å whose 1s level the defect moves most, up or down. In, Ga and Zn count as bonded to O within 2.65, 2.35 and 2.5 Å, and to H within 2.45, 2.2 and 2.25, and H to O within 1.3.", "film's_making": "The film is modelled by 8 cubic, periodic and stoichiometric cells of 180 atoms, with no surface and no hydrogen of their own. A learned potential cooled each from a melt, at 10 K/ps from 1,900 to 700 K, at no pressure. r²SCAN relaxed the cells to zero pressure, though a cube keeps a shear stress of about 1 GPa, and aged them: it put a vacancy (neutral, and +2) or a proton at each O, or a hydride beside each metal atom, relaxed, undid that and relaxed again, and kept any form that was over 0.04 eV lower with no O–O or metal–metal bond. A wider search can still find lower ones. A sputtered or ALD film isn't made so, and its structure may differ.", "known_errors": "An initial-state shift can have the wrong sign beside a defect: in our first 450 or so defects, r²SCAN's hole added 0.4 to 1.0 eV at a hydroxyl, and took 0.3 to 1.0 eV from a metal with trapped electrons, 0.2 ± 0.1 from a hydride's metal and 0.1 ± 0.2 from an O beside a vacancy. Beside a charged defect that was alone, with no free carriers, the shifts would be roughly 0.2 eV higher for each positive charge and lower for each negative one, which can be 100% of them, and that isn't added. The few drawn atoms leave the zero of the shifts with a hole unsure by about 0.04 eV, or 8% of a shift of 0.5 eV. In five defects' cells, a cutoff of 600 eV or four k-points moved r²SCAN's shifts by at most 0.01 eV, or 2% of their mean size. Between gases, such shifts were within about 5% of those of PySCF with all electrons, though each metal had only two or three gases. No larger cell was tried, and no second code has repeated a film.", "lab_check": "Against hydroxyls' measured O 1s shifts in eight crystalline hydroxides and oxyhydroxides, r²SCAN's were 14% (0.16 eV) off on average, mostly too small, which passes our bar of 25%. LAK's and HSE06's were 12% off. In amorphous InGaZnO₄, ZnGa₂O₄ and ZnAl₂O₄, seven separations of O 1s from a metal's line, less the same in that metal's own oxide, were 92% (0.23 eV) off in r²SCAN, which misses that bar, though the sources themselves scatter by 0.1 to 0.3 eV. The shifts of metal–metal bonds in GaSe and InSe had the right sign and were 33% too small, but are too few for a test. No shift at a vacancy or a hydride was checked.", "series": "XPS shifts: single H atoms in oxygen vacancies in amorphous In–Ga oxide (In:Ga = 3:1)", "cell": {"name": "cell 3, site 144", "atoms_with_no_defect": "In54 Ga18 O108", "side_Å": 13.35, "film's_density_g/cm³": 6.51}, "charge": "−1", "hydrogen_is": "H on metal", "metals_about_the_vacant_site_in_the_perfect_film": "In2Ga", "atoms_within_4_Å_of_the_defect_or_described_below,_by_their_numbers_in_this_cell,_xyz_in_Å": "the vacant site: -2.95 -0.82 -2.11; H 179: 0.00 0.00 0.00; Ga 60: 1.31 0.32 -0.94; In 40: -1.32 0.91 1.09; In 37: -4.26 0.61 -1.57; In 50: -3.55 -1.72 -0.40; O 112: 0.23 1.33 -2.06; O 131: 1.42 -1.98 0.50; O 177: -2.46 0.19 -4.36; O 86: 0.07 0.33 2.56; O 88: 2.69 0.90 0.16; O 162: -2.64 -0.65 1.20; O 107: -1.96 -2.79 -4.14; O 103: -5.42 -1.72 -3.67; O 75: -1.85 2.43 -0.29; O 174: -3.00 -3.64 -0.90; O 165: 2.29 -0.82 -2.09; In 22: 1.85 -1.05 2.46; O 105: -5.54 -2.58 -0.92; Ga 59: 0.25 -3.37 0.14; In 10: -3.99 -2.88 -4.62; In 38: -1.91 -4.08 -2.52; In 3: -0.47 0.75 -3.93; O 121: -4.59 2.16 -2.97; O 74: -0.22 -3.10 -1.64; Ga 71: -0.87 3.02 -1.74; O 81: -6.42 0.50 -1.74; O 90: -1.09 -3.48 1.35; O 93: -1.51 2.62 -3.50; Ga 54: -2.73 -0.49 -6.07; In 24: -3.49 2.14 -4.74", "about_this_form": ["Its H is bonded as at charge +1, and metals nearby trap the two further electrons. Except in Ga-rich films with no In, such forms nearly always lie over their site's form at +1 in HSE06, even with the Fermi level at the conduction edge."], "atoms": [{"line": "O 1s of atom 162", "is": "the most changed O within 4 Å", "neighbours_(and_how_many_O_each_metal_has)": "In at 2.05 Å (4 O), In at 2.11 Å (6 O), In at 2.13 Å (4 O)", "from_the_defect_Å": 2.97, "in_the_perfect_film": "In at 2.07 Å (5 O), In at 2.10 Å (5 O), In at 2.43 Å (6 O), In at 2.43 Å (6 O)", "moved_from_there_Å": 0.76, "initial-state_shift_in_r²SCAN_eV": -0.55, "of_which_the_change_from_the_perfect_film_eV": -0.71, "shift_with_the_hole_eV": {"r²SCAN": -0.68, "LAK": -0.72, "HSE06": -0.72}}, {"line": "Ga 2p of atom 60", "is": "the nearest metal to an H on metal", "neighbours": "O at 1.85, 1.85 and 1.89 Å; H at 1.65 Å; nearest metal In at 3.33 Å", "from_the_defect_Å": 1.65, "in_the_perfect_film": "O at 1.82, 1.85, 1.85 and 1.93 Å; nearest metal In at 3.16 Å", "moved_from_there_Å": 0.69, "initial-state_shift_in_r²SCAN_eV": 0.18, "of_which_the_change_from_the_perfect_film_eV": 0.12, "shift_with_the_hole_eV": {"r²SCAN": -0.01, "LAK": -0.01, "HSE06": -0.01}}, {"line": "In 3d of atom 37", "is": "a metal with a share of the trapped electrons", "neighbours": "O at 2.11, 2.15 and 2.17 Å; nearest metal In at 2.71 Å", "from_the_defect_Å": 2.01, "in_the_perfect_film": "O at 2.11, 2.12, 2.16, 2.21, 2.26 and 2.43 Å; nearest metal In at 3.09 Å", "moved_from_there_Å": 0.54, "s_electrons_gained_in_r²SCAN": 0.22, "initial-state_shift_in_r²SCAN_eV": 0.36, "of_which_the_change_from_the_perfect_film_eV": 0.17, "shift_with_the_hole_eV": {"r²SCAN": -0.13, "LAK": -0.15, "HSE06": -0.13}}, {"line": "In 3d of atom 50", "is": "a metal with a share of the trapped electrons", "neighbours": "O at 2.06, 2.13, 2.23 and 2.27 Å; nearest metal In at 2.71 Å", "from_the_defect_Å": 2.03, "in_the_perfect_film": "O at 2.03, 2.07, 2.13, 2.20 and 2.25 Å; nearest metal In at 3.04 Å", "moved_from_there_Å": 0.38, "s_electrons_gained_in_r²SCAN": 0.07, "initial-state_shift_in_r²SCAN_eV": 0.14, "of_which_the_change_from_the_perfect_film_eV": 0.16, "shift_with_the_hole_eV": {"r²SCAN": -0.25, "LAK": -0.33, "HSE06": -0.27}}], "other_atoms_within_4_Å": {"columns": "the atom (and its neighbours), its distance from the defect in Å, its initial-state shift in r²SCAN, and the change in that from the perfect film, in eV", "rows": ["In 40 (4 O and 1 H, was 5 O) 1.93 -0.13 -0.26", "O 112 (InGa2, was In2Ga) 2.46 -0.41 -0.66", "O 131 (In2Ga, was In2Ga2) 2.48 -0.24 -0.66", "O 177 (In2Ga, was In3Ga) 2.52 -0.24 -0.36", "O 86 (In4) 2.58 0.04 -0.19", "O 88 (In2Ga, was In3Ga) 2.84 -0.18 -0.14", "O 107 (In3) 3.00 -0.12 -0.02", "O 103 (In3, was In4) 3.06 -0.49 -0.34", "O 75 (In2Ga, was In3Ga) 3.07 -0.15 -0.43", "O 174 (In3) 3.07 -0.37 -0.01", "O 165 (In3Ga, was In2Ga) 3.21 0.16 0.13", "In 22 (6 O, was 7 O) 3.25 0.05 -0.08", "O 105 (In3Ga) 3.35 -0.29 -0.01", "Ga 59 (4 O) 3.39 -0.36 -0.28", "In 10 (6 O) 3.41 -0.11 -0.25", "In 38 (5 O) 3.45 -0.09 -0.03", "In 3 (5 O) 3.45 -0.18 -0.57", "O 121 (In4) 3.51 0.48 0.06", "O 74 (In2Ga) 3.51 -0.09 -0.03", "Ga 71 (5 O, was 4 O) 3.59 -0.30 -0.33", "O 81 (In4, was In3) 3.73 -0.28 0.21", "O 90 (InGa2) 3.89 -0.53 -0.25", "O 93 (In2Ga2, was InGa2) 3.97 -0.10 -0.31", "Ga 54 (4 O) 3.98 -0.05 -0.08", "In 24 (6 O) 4.00 0.06 0.01"]}, "initial-state_shifts_in_r²SCAN_of_the_cell's_107_O": {"mean_change_from_the_perfect_film_of_the_17_within_4_Å_eV": -0.22, "greatest_eV": {"here": 0.85, "at_the_same_sites_in_the_perfect_film": 0.73}, "number_over_+0.8_eV": {"here": 1, "at_the_same_sites_in_the_perfect_film": 0}}, "rough_addition_to_the_shifts_beside_the_defect_if_it_were_alone,_with_no_background_or_free_carriers,_as_a_point_charge_in_the_film's_calculated_static_permittivity_eV": -0.17, "mean_seconds_for_one_hole_on_16_vCPUs,_with_the_last_two_starting_from_r²SCAN's_orbitals": {"the start in PBEsol": 268, "r²SCAN": 402, "LAK": 521, "HSE06": 2643}, "run_times": ["r²SCAN ground state, with core levels and field gradients, in VASP, 2 runs (180 atoms): 660 to 729 s each on 16 vCPUs (AMD EPYC, Intel Xeon).", "single points with a core hole in r²SCAN, then LAK, then HSE06, in VASP, 4 runs (180 atoms): 3,301 to 4,963 s each on 16 vCPUs (AMD EPYC).", "LAK ground state, with core levels and field gradients, in VASP (180 atoms): 1,035 s on 16 vCPUs (AMD EPYC).", "HSE06 ground state, with core levels and field gradients, in VASP (180 atoms): 2,835 s on 16 vCPUs (Intel Xeon)."]}